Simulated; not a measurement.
{"formula": "Fe2AlSi", "space_group": "P4/mmm", "property": "magnetic moments under pressure", "method": {"name": "r²SCAN, from cells of slightly less and more volume with the shape and atoms relaxed, at 0 K", "program": "dft", "known_error": "In our tests of r²SCAN on three strongly magnetic metals, the net moment's fall with pressure was within 12% of the measured one in two of them, but three times too small in YFe₂, and in 29 crystals whose d ln m/d ln V was 1 or more, another meta-GGA found no magnetic order in half, and typically differed by a factor of two in the rest."}, "notes": ["The remaining notes are on the crystal's structure and ground state.", "r²SCAN puts the magnetic metals Cr, Fe and Co too low in energy beside many of their compounds, so one that has been made can seem unstable, most of all where that element is among its competing phases."], "caution": "The crystal's structure or ground state is in some doubt; see the notes after the results.", "structure": {"cell": {"a": 2.779, "c": 5.578}, "sites": [["Fe", "2g", 0, 0, 0.2659], ["Al", "1c", 0.5, 0.5, 0], ["Si", "1d", 0.5, 0.5, 0.5]], "relaxed_in": "r²SCAN", "starting_structure": "a calculated one from the Alexandria database"}, "values": {"log_moment_slope_with_log_volume": 1.46, "hydrostatic_bulk_modulus_GPa": 231}, "ground_state": {"method": "r²SCAN", "program": "dft", "energy_above_hull_meV_per_atom": 28, "magnetic_order": "ferromagnetic", "kind_of_order_is_decided_in_this_method": false}, "notes_on_the_results": {"notes": ["With 2% less and more volume (steps of 0.02 in ln V), and the shape and atoms relaxed, in the same magnetic order, the pressure changes by +4.82 and −4.42 GPa, which is a bulk modulus of 231 GPa. Each 1% of volume changes a by 0.32% and c by 0.35%.", "The integral of the spin density's size, which is 0.13 μB per atom, changes by −2.97% when squeezed and by +2.85% when stretched, so d ln m/d ln V is 1.46. The net moment changes by −0.008 and +0.008 μB per formula unit.", "The remaining notes are on the crystal's structure and ground state.", "The magnetic order is undecided, since the lowest states are too close to rank with confidence. DFT often gives a metal weak moments that the real one lacks, so this one's may not be real."]}, "run_times": {"this_property": ["r²SCAN relaxation in a fixed cell, 5 runs (4 atoms, 4,624 k-points, spin-polarised): from 8 s (1 step) to 16 s (3 steps) on 16 vCPUs (AMD EPYC), summing to 64 s."]}}